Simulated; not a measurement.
{"step": "Al(CH3CH(CH3)O)I2* → AlI2* + CH3CH(CH3)O*", "face": "γ-TiAl(110)", "about": "Part of a network of reactions for the thermal atomic layer deposition of TiAl on itself. The slab was cut from the crystal at rev-vdW-DF2's lattice (a = 2.808, c = 4.064 Å), and is 8.4 Å thick, with its lowest 57% of atoms held and Al outermost. Its indices are those of the usual four-atom cell, whose a is √2 times that one. In rev-vdW-DF2 it had the lowest surface energy, by only 1 to 3%, of 8 endings of 5 low-index faces that aren't polar, each in its smallest cell, at chemical potentials midway between those of the film's equilibria with its two neighbouring solids. In rev-vdW-DF2's tests of this slab with Cl, CO and an adatom, a finer k-mesh than the energies' moved an energy of adsorption by up to 0.02 eV (1.3%), a wider cell (where the site was the same) by 0.02 eV (1.4%), and more held layers by 0.09 eV (6.0%), where the percentages are of those energies' mean size. The film is taken to be this form of the crystal, though it may grow in another, or be amorphous. The clean slab has no moment in rev-vdW-DF2, but r²SCAN+rVV10 has a magnetic state that is 5 meV an atom lower, which isn't used.", "method": "Plane-wave PAW DFT in our DFT code. rev-vdW-DF2 made the structures and vibrations, from starts that learned potentials proposed, and r²SCAN+rVV10, optB88-vdW and RPBE are single points on those structures. optB88-vdW is close kin to rev-vdW-DF2, so their agreement shows little, and RPBE has no dispersion, so it binds large fragments too weakly. A star marks what is adsorbed. Each fragment is alone in its cell on a clean face, where a film that grows is crowded and rough. Energies are electronic, with no zero-point energy unless they say so. The slab is Al48Ti36, with its lowest 48 atoms held, in a cell of 1.37 nm² by 27.5 Å, with a dipole correction. Its k-mesh is 2×2 shifted for structures and 3×3 for energies, which are extrapolated from a Gaussian smearing of 0.2 eV. Each energy had a search for lower electronic states. rev-vdW-DF2's also tested for a magnet, and the other methods have spin only where it found one. Wavenumbers are with the slab held still, so by the reduced mass the stretch of a bond to one of its atoms is too low, by up to about half where that atom is much the lighter. Reactants and products are each at their lowest found, and apart, from runs that aren't among those timed here. Free molecules and solids were relaxed in rev-vdW-DF2 too, in cells and meshes of their own, and each method has one cutoff for them and the slab. Atoms count as bonded within 1.22 times the sum of their covalent radii plus 0.1 Å, and hollows of different stacking aren't told apart.", "search": "The learned potential PET-MAD began 18 scans and 40 guesses with the bonds half made, and refined the lowest, which it also tried at 24 other places. Another learned potential climbed from 32 copies of the lowest tops. DFT tried 2 of the lowest paths, and a lower one may exist. Moves between sites and conformers are taken to be faster than the step. One calculator jumped between all these structures, which is the likely cause of any warning on its trajectory's energy.", "known_errors": ["Against 15 barriers of small molecules on Ru, Rh, Ir and NiAl, derived from measurements (three are those of functionals that match molecular beams, one of them RPBE), the mean absolute error was 0.41 eV (46% of the mean size) in rev-vdW-DF2, 0.50 (55%) in r²SCAN+rVV10, 0.35 (39%) in optB88-vdW and 0.16 (18%) in RPBE. On average rev-vdW-DF2 put the 7 from the gas 0.56 eV (77%) too low, the 5 splittings on the surface 0.29 eV (31%) too low and the 3 recombinations 0.28 eV (22%) too high. In rev-vdW-DF2, 29 differences between them of over 0.2 eV (0.87 on average) were 58% off, and 86% had the right sign. So rev-vdW-DF2 missed our pass mark (0.2 eV and 25%, with differences under 50% off and 85% right in sign). RPBE met it. Trends between faces are barely tested. No measured case had a halogen, a precursor or a large ligand, or was on Mo or a silicide.", "In all 26 whole reactions that were checked against tabulated enthalpies (of metal halides, carbonyls and RuO₄), all four methods put the way from the gaseous precursor to the film too far uphill, by a mean 1.6 to 1.9 eV a molecule (47% to 57% of the mean size). Their spread doesn't show this error, and how it's shared among the steps is unknown.", "A random 162 steps were searched again on PET-MAD alone, about three times as hard and from another seed. In rev-vdW-DF2 its top was over 0.1 eV lower (about 14% of a typical barrier) in 24, and that much higher in 11. Only 10 of the lower ones were converged saddles that lead to the products, and those were at most 0.5 eV lower.", "As a test of the program alone, VASP made r²SCAN+rVV10 single points on the same structures for 1099 steps of smaller fragments without spin. Its barriers differed from our DFT code's by a mean 0.004 eV (0.6% of their mean size), and by at most 0.03."], "outcome": "The top is a saddle that was converged on DFT's forces, with a negative curvature along its mode. DFT relaxations from its two sides gave the structures before and after it. Those could stop at 0.05 eV/Å, so either may be a shelf and no true minimum.", "top_above_the_reactants_eV": {"rev-vdW-DF2": 0.78, "r²SCAN+rVV10": 0.9, "optB88-vdW": 0.8, "RPBE": 0.78, "range": "0.12 eV, 15% of their mean size (0.12 eV without RPBE)"}, "top_above_the_free_molecule_eV": {"rev-vdW-DF2": -2.05, "r²SCAN+rVV10": -2.11, "optB88-vdW": -2.08, "RPBE": -0.74, "range": "1.37 eV, 79% of their mean size (0.06 eV without RPBE)", "signs": "agree"}, "reaction_energy_eV": {"rev-vdW-DF2": 0.34, "r²SCAN+rVV10": 0.39, "optB88-vdW": 0.38, "RPBE": 0.22, "range": "0.17 eV, 51% of their mean size (0.05 eV without RPBE)", "signs": "agree"}, "rates": {"about": "By transition-state theory, at kT/h over the highest in free energy of the top and the two sides, with no tunnelling, diffusion or count of equivalent paths. Where two fragments meet, a constant is per site, and is to be multiplied by both coverages. The adsorbate's atoms vibrate harmonically on a rigid slab, with imaginary modes and those under 50 cm⁻¹ raised to that, which understates the entropy of what is loosely bound.", "°C": [200, 300, 400], "forward": {"rev-vdW-DF2_zero_point_change_to_the_top_eV": -0.03, "rev-vdW-DF2_prefactor_over_the_top_at_300_°C_per_s": "7.8e+12", "log10_rate_constant_per_s": {"rev-vdW-DF2": [4.9, 6.4, 7.4], "r²SCAN+rVV10": [3.6, 5.2, 6.4], "optB88-vdW": [4.7, 6.2, 7.2], "RPBE": [4.9, 6.4, 7.4], "range": [1.3, 1.2, 1.0], "range_without_RPBE": [1.3, 1.2, 1.0]}}, "backward": {"rev-vdW-DF2_zero_point_change_to_the_top_eV": -0.02, "rev-vdW-DF2_prefactor_over_the_top_at_300_°C_per_s": "3.2e+12", "log10_rate_constant_per_s": {"rev-vdW-DF2": [8.0, 8.8, 9.4], "r²SCAN+rVV10": [7.2, 8.1, 8.8], "optB88-vdW": [8.2, 9.0, 9.5], "RPBE": [6.7, 7.7, 8.5], "range": [1.5, 1.3, 1.0], "range_without_RPBE": [1.0, 0.9, 0.7]}}, "from_the_gas": {"about": "Of an ideal gas that is trapped at every collision, and then either leaves or takes this step, on 15 sites a nm².", "collisions_per_site_and_s_at_10_Pa": [4400.0, 4000.0, 3700.0], "log10_chance_per_collision": {"rev-vdW-DF2": [0.0, 0.0, 0.0], "r²SCAN+rVV10": [0.0, 0.0, 0.0], "optB88-vdW": [0.0, 0.0, 0.0], "RPBE": [0.0, -0.2, -0.7], "range": [0.0, 0.2, 0.7], "range_without_RPBE": [0.0, 0.0, 0.0]}}}, "in_rev-vdW-DF2": {"apart": {"Al(CH3CH(CH3)O)I2*": "Al to 4 Al and 1 Ti; O to 1 Al; I to 1 Al (×2)", "AlI2*": "Al to 4 Al and 1 Ti; I to 1 Al (×2)", "CH3CH(CH3)O*": "O to 2 Al"}, "along_the_path": {"before": {"eV_against_the_top_on_the_structures_mesh": -0.77, "parting_Al1–O12_Å": 1.86, "bonded": "Al to 4 Al and 1 Ti; O to 1 Al; I to 1 Al (×2)"}, "top": {"eV_against_the_top_on_the_structures_mesh": 0.0, "parting_Al1–O12_Å": 2.64, "bonded": "Al to 4 Al and 1 Ti; O to 1 Al; I to 1 Al (×2)"}, "after": {"eV_against_the_top_on_the_structures_mesh": -0.5, "parting_Al1–O12_Å": 3.69, "bonded": "Al to 4 Al and 1 Ti; O to 2 Al; I to 1 Al (×2)"}}, "at_the_top": {"bonds_to_the_slab_Å": {"Al1–Ti(s)": [2.59], "Al1–Al(s)": [2.74, 2.79, 2.93, 3.02], "O12–Al(s)": [1.83], "I13–Al(s)": [2.96], "I14–Al(s)": [3.0]}, "own_bonds_Å": {"C2–C6": 1.52, "C6–C8": 1.52, "C6–O12": 1.46, "Al1–I13": 2.7, "Al1–I14": 2.66}, "bader_charge_e": -1.59, "bader_charges_e": {"Al1": 0.73, "C2": 0.02, "C6": 0.46, "C8": 0.01, "O12": -1.39, "I13": -0.7, "I14": -0.7}, "work_function_eV": {"clean": 4.29, "with_it": 4.3}, "d_band_centre_of_the_bonded_atoms_when_clean_eV": 1.13, "largest_move_of_a_slab_atom_Å": 0.23, "wavenumbers_cm-1": "201i 25 31 33 51 62 71 77 93 95 133 144 244 246 275 282 313 382 447 500 809 899 906 917 1083 1125 1150 1309 1321 1346 1362 1420 1426 1437 1444 2904 2918 2927 2991 2997 3005 3021", "structure_Å": "Al1 0.00 0.00 1.32; C2 1.72 3.61 3.42; H3 2.27 4.38 2.87; H4 0.64 3.76 3.26; H5 1.94 3.75 4.49; C6 2.14 2.22 2.97; H7 1.60 1.47 3.59; C8 3.63 1.98 3.10; H9 3.95 2.10 4.14; H10 3.90 0.96 2.77; H11 4.19 2.70 2.48; O12 1.67 2.02 1.60; I13 1.47 -1.53 2.99; I14 -1.73 1.09 3.02; Ti(s) -0.04 -0.28 -1.26; Al(s) 2.06 -1.69 0.09; Al(s) -2.12 -1.68 0.00; Al(s) 2.19 1.11 0.09; Al(s) -2.22 1.13 0.06"}}, "notes": ["No barrier was sought between the gas and its adsorbed state."], "run_times": ["a search for a fragment's poses with the learned potential PET-MAD (98 atoms): 828 s on 16 vCPUs (AMD EPYC).", "a search for a step's saddles with the learned potential PET-MAD (98 atoms): 712 s on 16 vCPUs (Intel Xeon).", "rev-vdW-DF2 search for a saddle and its ends in our DFT code, with the learned potential PET-MAD choosing the steps (98 atoms): 558 s on 16 vCPUs (AMD EPYC).", "rev-vdW-DF2 relaxation of a slab in our DFT code (84 atoms): 24 s on 16 vCPUs (AMD EPYC).", "rev-vdW-DF2 single point on a slab in our DFT code, with a search for lower electronic states, 3 runs (84 to 98 atoms): 22 to 835 s each on 16 vCPUs (AMD EPYC, Intel Xeon).", "r²SCAN+rVV10 single point on a slab in our DFT code, with a search for lower electronic states, 2 runs (84 to 98 atoms): 122 to 161 s each on 16 vCPUs (AMD EPYC).", "optB88-vdW single point on a slab in our DFT code, with a search for lower electronic states, 2 runs (84 to 98 atoms): 37 to 83 s each on 16 vCPUs (AMD EPYC).", "RPBE single point on a slab in our DFT code, with a search for lower electronic states, 2 runs (84 to 98 atoms): 27 to 70 s each on 16 vCPUs (AMD EPYC).", "searches for saddles and their ends with a learned potential, and not DFT (98 atoms): 31 s on one shared H100.", "rev-vdW-DF2 force constants of an adsorbate by finite differences in our DFT code, 3 runs (98 atoms): 863 to 1,916 s each on 16 vCPUs (Intel Xeon)."]}